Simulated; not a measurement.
{"formula": "HoAu3", "space_group": "Pmmn", "property": "relaxed structure and ground state", "method": {"name": "RPBE", "program": "our DFT code", "in_general": "The crystal is relaxed with density functional theory in our DFT code, a plane-wave PAW code, using RPBE, a GGA functional, with spin. DFT starts from a learned potential's guess (PET-MAD or PET-OMat) where that lies near the starting structure, and from the starting structure too where the guess goes far. A few collinear magnetic orders are tried wherever a moment survives, and the relaxation keeps the starting symmetry unless such an order lowers it. All this is at 0 K, for perfectly ordered crystals, without zero-point energy, spin–orbit coupling, a Hubbard U or long-range dispersion forces.", "caveats": ["Holding 4f in the core can leave false steps in formation energy against La and Lu, which keep it in the valence. We haven't measured them in RPBE. A frozen 4f shell overstates the lanthanides' contraction. In our r²SCAN tests against measured cells, insulators' volumes were typically 2% too large with Pr or Nd and 1 to 2% too small with Dy to Tm, against 0.5% too large with Y, La or Lu.", "Our PAW files hold the 4f electrons of Ho in the core, as those of a trivalent ion, so its 4f moments and levels are left out unless a method treats that shell by name."]}, "notes": ["Ho is calculated as trivalent, with its 4f electrons held in the core, so their moment and levels are left out. Its PAW file is pslibrary's, regenerated by Quantum ESPRESSO 7.5's atomic code with an added f projector that was set by agreement with VASP.", "Holding 4f in the core can leave false steps in formation energy against La and Lu, which keep it in the valence. We haven't measured them in RPBE. A frozen 4f shell overstates the lanthanides' contraction. In our r²SCAN tests against measured cells, insulators' volumes were typically 2% too large with Pr or Nd and 1 to 2% too small with Dy to Tm, against 0.5% too large with Y, La or Lu."], "structure": {"origin_choice": 2, "cell": {"a": 5.083, "b": 6.27, "c": 5.181}, "sites": [["Ho", "2a", 0.25, 0.25, 0.1571], ["Au", "2b", 0.25, 0.75, 0.1663], ["Au", "4e", 0.25, -0.0065, 0.663]], "relaxed_in": "RPBE", "starting_structure": "a measured one from the Crystallography Open Database", "before_relaxation": {"space_group": "Pmmn", "origin_choice": 2, "cell": {"a": 4.966, "b": 6.06, "c": 5.086}, "sites": [["Ho", "2a", 0.25, 0.25, 0.155], ["Au", "2b", 0.25, 0.75, 0.155], ["Au", "4e", 0.25, 0, 0.655]]}}, "values": {"volume_Å3_per_atom": 20.64, "density_g_per_cm3": 15.2, "formation_energy_eV_per_atom": -0.721, "band_gap_eV": 0.0, "magnetic_order_without_4f_moments": "none"}, "measured": ["Measured at an unlisted temperature: a = 4.966 Å, b = 6.060 Å and c = 5.086 Å (McMasters et al., Journal of the Less Common Metals, 1971; COD 1510499). The relaxed volume is 7.9% larger. In the measured cell, the relaxed fractional coordinates put every atom within 0.06 Å of its measured place."], "notes_on_the_results": {"notes": ["Relaxed HoAu₃: space group Pmmn, 8 atoms in the primitive cell, 20.64 Å³ per atom, 15.20 g/cm³", "Neighbours: Ho has 12 Au at 3.02 to 3.14 Å [anticuboctahedron]. Au1 has 8 Au (2 at 2.99, 2 at 3.02 and 4 at 3.14 Å) and 4 Ho (2 at 3.04 and 2 at 3.14 Å) [anticuboctahedron]. Au2 has 8 Au at 2.99 to 3.22 Å and 4 Ho (1 at 3.02, 1 at 3.08 and 2 at 3.11 Å) [anticuboctahedron].", "Formation energy: −0.721 eV per atom, from hcp Ho (space group P6_3/mmc) and fcc Au (space group Fm-3m).", "Magnetism: no moments. No lower state came from starting with parallel spins. Ho's 4f moment is left out, since its 4f electrons are held in the core.", "Band gap (RPBE): none, so it is a metal. The density of states at the Fermi level, averaged over about 0.1 eV, is 0.35 per eV per atom."]}, "run_times": {"this_calculation": ["Our DFT code, RPBE single point, 5 runs (8 atoms): from 6 s (200 k-points, light settings) to 18 s (200 k-points, spin-polarised, light settings) on 4 vCPUs (AMD EPYC), summing to 60 s.", "Our DFT code, RPBE relaxation (8 atoms, 240 k-points, 6 steps): 49 s on 4 vCPUs (AMD EPYC).", "Our DFT code, RPBE relaxation (8 atoms, 560 k-points, 6 steps): 18 s on 16 vCPUs (AMD EPYC).", "Our DFT code, RPBE single point with band energies (8 atoms, 256 k-points, bands at 250 k-points): 29 s on 4 vCPUs (AMD EPYC).", "Together these used 14 vCPU-minutes."]}}